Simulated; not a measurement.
{"step": "C2H4* → 2 CH2*", "face": "Cu(111)", "about": "Part of a network of reactions for the thermal atomic layer deposition of Cu on itself. The slab was cut from the crystal at rev-vdW-DF2's lattice (a = 3.608 Å), and is 6.2 Å thick, with its lowest 50% of atoms held. In rev-vdW-DF2's tests of this slab with Cl, CO and an adatom, a finer k-mesh than the energies' moved an energy of adsorption by up to 0.02 eV (1.4%), a wider cell (where the site was the same) by 0.03 eV (2.2%), and more held layers by 0.04 eV (3.0%), where the percentages are of those energies' mean size.", "method": "Plane-wave PAW DFT in our DFT code. rev-vdW-DF2 made the structures and vibrations, from starts that learned potentials proposed, and r²SCAN+rVV10, optB88-vdW and RPBE are single points on those structures. optB88-vdW is close kin to rev-vdW-DF2, so their agreement shows little, and RPBE has no dispersion, so it binds large fragments too weakly. A star marks what is adsorbed. Each fragment is alone in its cell on a clean face, where a film that grows is crowded and rough. Energies are electronic, with no zero-point energy unless they say so. The slab is Cu64, with its lowest 32 atoms held, in a cell of 0.90 nm² by 22.5 Å, with a dipole correction. Its k-mesh is 2×2 shifted for structures and 4×4 shifted for energies, which are extrapolated from a Gaussian smearing of 0.2 eV. Each energy had a search for lower electronic states. rev-vdW-DF2's also tested for a magnet, and the other methods have spin only where it found one. Wavenumbers are with the slab held still, so by the reduced mass the stretch of a bond to one of its atoms is too low, by up to about half where that atom is much the lighter. Reactants and products are each at their lowest found, and apart, from runs that aren't among those timed here. Free molecules and solids were relaxed in rev-vdW-DF2 too, in cells and meshes of their own, and each method has one cutoff for them and the slab. Atoms count as bonded within 1.22 times the sum of their covalent radii plus 0.1 Å, and hollows of different stacking aren't told apart.", "search": "The learned potential PET-MAD began 18 scans and 40 guesses with the bonds half made, and refined the lowest, which it also tried at 24 other places. Another learned potential climbed from 32 copies of the lowest tops. DFT tried 3 of the lowest paths, and a lower one may exist. Moves between sites and conformers are taken to be faster than the step. One calculator jumped between all these structures, which is the likely cause of any warning on its trajectory's energy.", "known_errors": ["Against 15 barriers of small molecules on Ru, Rh, Ir and NiAl, derived from measurements (three are those of functionals that match molecular beams, one of them RPBE), the mean absolute error was 0.41 eV (46% of the mean size) in rev-vdW-DF2, 0.50 (55%) in r²SCAN+rVV10, 0.35 (39%) in optB88-vdW and 0.16 (18%) in RPBE. On average rev-vdW-DF2 put the 7 from the gas 0.56 eV (77%) too low, the 5 splittings on the surface 0.29 eV (31%) too low and the 3 recombinations 0.28 eV (22%) too high. In rev-vdW-DF2, 29 differences between them of over 0.2 eV (0.87 on average) were 58% off, and 86% had the right sign. So rev-vdW-DF2 missed our pass mark (0.2 eV and 25%, with differences under 50% off and 85% right in sign). RPBE met it. Trends between faces are barely tested. No measured case had a halogen, a precursor or a large ligand, or was on Mo or a silicide.", "A random 162 steps were searched again on PET-MAD alone, about three times as hard and from another seed. In rev-vdW-DF2 its top was over 0.1 eV lower (about 14% of a typical barrier) in 24, and that much higher in 11. Only 10 of the lower ones were converged saddles that lead to the products, and those were at most 0.5 eV lower.", "As a test of the program alone, VASP made r²SCAN+rVV10 single points on the same structures for 1099 steps of smaller fragments without spin. Its barriers differed from our DFT code's by a mean 0.004 eV (0.6% of their mean size), and by at most 0.03."], "outcome": "The top is a saddle that was converged on DFT's forces, with a negative curvature along its mode. DFT relaxations from its two sides gave the structures before and after it. Those could stop at 0.05 eV/Å, so either may be a shelf and no true minimum.", "top_above_the_reactants_eV": {"rev-vdW-DF2": 1.8, "r²SCAN+rVV10": 1.65, "optB88-vdW": 1.9, "RPBE": 1.99, "range": "0.34 eV, 19% of their mean size (0.25 eV without RPBE)"}, "top_above_the_free_molecule_eV": {"rev-vdW-DF2": 1.38, "r²SCAN+rVV10": 0.99, "optB88-vdW": 1.48, "RPBE": 2.22, "range": "1.23 eV, 81% of their mean size (0.49 eV without RPBE)", "signs": "agree"}, "reaction_energy_eV": {"rev-vdW-DF2": 1.7, "r²SCAN+rVV10": 1.48, "optB88-vdW": 1.81, "RPBE": 1.9, "range": "0.42 eV, 24% of their mean size (0.33 eV without RPBE)", "signs": "agree"}, "rates": {"about": "By transition-state theory, at kT/h over the highest in free energy of the top and the two sides, with no tunnelling, diffusion or count of equivalent paths. Where two fragments meet, a constant is per site, and is to be multiplied by both coverages. The adsorbate's atoms vibrate harmonically on a rigid slab, with imaginary modes and those under 50 cm⁻¹ raised to that, which understates the entropy of what is loosely bound.", "°C": [200, 300, 400], "forward": {"rev-vdW-DF2_zero_point_change_to_the_top_eV": -0.18, "rev-vdW-DF2_prefactor_over_the_top_at_300_°C_per_s": "1.4e+12", "log10_rate_constant_per_s": {"rev-vdW-DF2": [-5.2, -2.1, 0.1], "r²SCAN+rVV10": [-3.6, -0.7, 1.2], "optB88-vdW": [-6.2, -3.0, -0.6], "RPBE": [-7.2, -3.8, -1.3], "range": [3.6, 3.1, 2.5], "range_without_RPBE": [2.6, 2.3, 1.8]}}, "backward": {"rev-vdW-DF2_zero_point_change_to_the_top_eV": 0.04, "rev-vdW-DF2_prefactor_over_the_top_at_300_°C_per_s": "4.3e+12", "log10_rate_constant_per_s": {"rev-vdW-DF2": [11.1, 11.4, 11.5], "r²SCAN+rVV10": [10.4, 10.7, 11.0], "optB88-vdW": [11.2, 11.5, 11.6], "RPBE": [11.2, 11.5, 11.6], "range": [0.8, 0.8, 0.6], "range_without_RPBE": [0.8, 0.8, 0.6]}}, "from_the_gas": {"about": "Of an ideal gas that is trapped at every collision, and then either leaves or takes this step, on 15 sites a nm².", "collisions_per_site_and_s_at_10_Pa": [15000.0, 14000.0, 13000.0], "log10_chance_per_collision": {"rev-vdW-DF2": [-16.8, -14.3, -12.5], "r²SCAN+rVV10": [-12.7, -10.9, -9.6], "optB88-vdW": [-17.8, -15.2, -13.3], "RPBE": [-25.8, -21.7, -18.8], "range": [13.1, 10.8, 9.2], "range_without_RPBE": [5.1, 4.3, 3.7]}}}, "in_rev-vdW-DF2": {"apart": {"C2H4*": "C to 1 Cu (×2)", "CH2*": "C to 3 Cu"}, "along_the_path": {"before": {"eV_against_the_top_on_the_structures_mesh": -1.94, "parting_C1–C4_Å": 1.38, "bonded": "C to 1 Cu (×2)"}, "top": {"eV_against_the_top_on_the_structures_mesh": 0.0, "parting_C1–C4_Å": 2.5, "bonded": "C to 3 Cu (×2)"}, "after": {"eV_against_the_top_on_the_structures_mesh": -0.01, "parting_C1–C4_Å": 2.76, "bonded": "C to 3 Cu (×2)"}}, "at_the_top": {"bonds_to_the_slab_Å": {"C1–Cu(s)": [1.94, 2.14, 2.14], "C4–Cu(s)": [1.94, 2.14, 2.15]}, "own_bonds_Å": {"C1–H2": 1.1, "C1–H3": 1.1, "C4–H5": 1.1, "C4–H6": 1.1}, "bader_charge_e": -0.74, "bader_charges_e": {"C1": -0.47, "H2": 0.05, "H3": 0.05, "C4": -0.47, "H5": 0.05, "H6": 0.05}, "work_function_eV": {"clean": 5.02, "with_it": 4.54}, "d_band_centre_of_the_bonded_atoms_when_clean_eV": -2.44, "largest_move_of_a_slab_atom_Å": 0.11, "wavenumbers_cm-1": "64 119 132 256 383 406 476 491 564 633 759 764 1302 1311 2916 2922 2967 2971", "structure_Å": "C1 0.00 0.00 1.51; H2 -0.40 -0.80 2.16; H3 0.49 0.74 2.17; C4 -2.17 1.25 1.52; H5 -2.65 0.50 2.18; H6 -1.77 2.04 2.17; Cu(s) 0.24 -1.58 0.08; Cu(s) -1.09 0.63 0.03; Cu(s) 1.49 0.59 0.08; Cu(s) -2.41 2.83 0.09; Cu(s) -3.65 0.67 0.09"}}, "notes": ["In RPBE the reactant lies above the free molecule at this structure, so that method's rates here mean little.", "No barrier was sought between the gas and its adsorbed state."], "doubts": ["Some of these results are doubtful; see the notes after them."], "notes_on_the_results": {"doubts": ["On a rigid slab the saddle has no imaginary mode, so its lowest one is left out of the rates."]}, "run_times": ["a search for a fragment's poses with the learned potential PET-MAD (70 atoms): 147 s on 16 vCPUs (AMD EPYC).", "a search for a step's saddles with the learned potential PET-MAD (70 atoms): 390 s on 16 vCPUs (AMD EPYC).", "rev-vdW-DF2 search for a saddle and its ends in our DFT code, with the learned potential PET-MAD choosing the steps, 2 runs (70 atoms): 551 to 893 s each on 16 vCPUs (AMD EPYC, Intel Xeon).", "rev-vdW-DF2 relaxation of a slab in our DFT code (64 atoms): 33 s on 16 vCPUs (AMD EPYC).", "rev-vdW-DF2 single point on a slab in our DFT code, with a search for lower electronic states, 3 runs (64 to 70 atoms): 61 to 339 s each on 16 vCPUs (AMD EPYC, Intel Xeon).", "r²SCAN+rVV10 single point on a slab in our DFT code, with a search for lower electronic states, 2 runs (64 to 70 atoms): 153 to 156 s each on 16 vCPUs (AMD EPYC).", "optB88-vdW single point on a slab in our DFT code, with a search for lower electronic states, 2 runs (64 to 70 atoms): 51 to 66 s each on 16 vCPUs (AMD EPYC).", "RPBE single point on a slab in our DFT code, with a search for lower electronic states, 2 runs (64 to 70 atoms): 42 to 105 s each on 16 vCPUs (AMD EPYC, Intel Xeon).", "searches for saddles and their ends with a learned potential, and not DFT (70 atoms): 29 s on one shared H100.", "rev-vdW-DF2 force constants of an adsorbate by finite differences in our DFT code (70 atoms): 438 s on 16 vCPUs (AMD EPYC)."]}